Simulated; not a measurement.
{"formula": "Au2InGaTe4", "space_group": "I-4", "property": "electric field gradients and quadrupole couplings", "method": {"name": "r²SCAN+rVV10", "program": "dft", "known_error": "These runs use's own PAW data, which differ from the ground state's."}, "notes": ["The gradients are for atoms at rest. Vzz is the tensor's principal value of largest size. A coupling is the size of eQVzz/h, for the isotope's tabulated quadrupole moment Q (Stone, IAEA, INDC(NDS)-0833, 2021). A site's number counts its element's sites in the structure's order.", "Spin–orbit coupling is left out, which can move the gradients at and beside Au, In and Te. In our tests it moved some heavy elements' by next to nothing, and Bi's in Bi₂Se₃ by over half."], "caution": "Some of these results are doubtful; see the notes after them.", "values": {"sites": {"Au1": {"Vzz_1e21_V_per_m2": -0.95, "asymmetry": 0.0, "Vzz_axis": "along c", "isotope": "197Au", "quadrupole_coupling_size_MHz": 12.5, "highest_NQR_line_MHz": 6.25}, "Au2": {"Vzz_1e21_V_per_m2": 4.46, "asymmetry": 0.0, "Vzz_axis": "along c", "isotope": "197Au", "quadrupole_coupling_size_MHz": 59.1, "highest_NQR_line_MHz": 29.5}, "In": {"Vzz_1e21_V_per_m2": -1.18, "asymmetry": 0.0, "isotope": "115In", "quadrupole_coupling_size_MHz": 22.0, "highest_NQR_line_MHz": 3.67}, "Ga": {"Vzz_1e21_V_per_m2": 0.03}, "Te": {"Vzz_1e21_V_per_m2": -17.5, "asymmetry": 0.82}}}, "structure": {"cell": {"a": 6.31, "c": 12.518}, "sites": [["Au", "2a", 0, 0, 0], ["Au", "2c", 0, 0.5, 0.25], ["In", "2b", 0, 0, 0.5], ["Ga", "2d", 0, 0.5, 0.75], ["Te", "8g", 0.2377, 0.2486, 0.8697]], "relaxed_in": "r²SCAN+rVV10", "starting_structure": "a calculated one from the Open Quantum Materials Database"}, "ground_state": {"method": "r²SCAN+rVV10", "program": "dft", "energy_above_hull_meV_per_atom": 41, "magnetic_order": "none"}, "notes_on_the_results": {"notes": ["By Löwdin's projections in the DFT code, Au1's d orbitals hold 9.80 electrons, and dxy + dx²−y² − (dxz + dyz)/2 − dz² is +0.01, with z along the axis of Vzz; Au2's d orbitals hold 9.80 electrons, and dxy + dx²−y² − (dxz + dyz)/2 − dz² is 0.00, with z along the axis of Vzz. These counts move charge from anions to cations, so they compare only between sites with like neighbours, and to about 0.03 electron. A positive imbalance makes Vzz more positive, but uneven p orbitals, which aren't counted, often outweigh it.", "The gradient at Au1 and Au2 is less sure than the known error says. Those of linear gold(I) were 11 to 38% too small, and those of square-planar gold(III) up to 1.9 mm/s off, most of all where the measured one is near zero.", "At In, Ga and Te, a coarser mesh of k-points may change the gradient by up to a quarter, or by 0.04 × 10²¹ V/m² where it is small.", "At Ga the asymmetry comes out as 0.00, and 69Ga's coupling and highest NQR line as 0.113 and 0.056 MHz. Only Vzz is given as a value, and it shows only that the gradient is near zero, since in a metal so small a one may be mostly the k-mesh's noise.", "Where the asymmetry is near 1, Vzz's sign and axis say little.", "The remaining notes are on the crystal's structure and ground state.", "The ground state's bands, in r²SCAN+rVV10, touch or overlap only slightly, and that functional can close a real gap."]}, "run_times": {"this_property": ["r²SCAN+rVV10 single point with electric field gradients (8 atoms, 1,600 k-points): 2.3 min on 4 vCPUs (Intel Xeon).", "r²SCAN+rVV10 single point with electric field gradients on a coarser k-mesh as a check (8 atoms, 800 k-points): 1.9 min on 4 vCPUs (Intel Xeon).", "r²SCAN+rVV10 single point (8 atoms, 432 k-points): 25 s on 16 vCPUs (AMD EPYC).", "Together these used 23 vCPU-minutes."]}}